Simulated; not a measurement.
{"material": "amorphous SiO₂/largely crystalline HfO₂ with an oxide layer of 50% P and 50% W", "family": "dipole layers between amorphous silica and largely crystalline hafnia", "design": {"dopant": "W", "codopant": "P", "share": 50}, "added_cations_1e14_per_cm2": {"P": 3.63, "W": 3.63}, "method": "Learned potentials made this structure. NEP89 quenched the two films, and PET-MAD relaxed them, and then, with every mass set to 25 u, melted the middle of the stack at 5000 K, held it at 3200 K for 4.5 ps, cooled it to 1400 K in 9 ps and then to 100 K, and relaxed it. r²SCAN at 500 eV (PAW, Γ point, dipole correction) then relaxed it for up to 12 steps, towards 0.12 eV/Å. Atoms tagged 0 stayed where the potentials put them, and those tagged 2 moved as one body. The undoped stacks' and crystalline oxides' values were calculated beforehand in the DFT code, with the same PAW files. A threshold shift is the vacuum step of a blank, which is the same stack with a layer of HfO₂, less this stack's. In trials with P alone, no chain of bonds joined the silica to the hafnia in 3 of 16 cells. The shift of such a cell is that of two separate faces with the oxide between them, and not of a bonded gate stack.", "check_against_measurements": "This method missed its check: for six elements, differences between mean shifts were 0.32 V off, where 0.25 was allowed and predicting no change gives 0.44. That supports a large change's direction, and not its size. The other quantities are unchecked. No measured shift was compared for P. No measured shift was compared for W.", "limits": "There is no silicon channel, gate metal or fixed charge, and the layer was put at the interface by hand. The potentials have no explicit long-range electrostatics. PET-MAD's energies favour large dipoles more than r²SCAN's do, so it probably exaggerates differences between layers. The slab's free faces can set its gap. The melt's height is fixed by an assumed volume for each oxide, which the added thickness mostly repeats.", "note": "This is one small glass. Its step scatters from glass to glass by 0.6 to 1.2 V, depending on the layer, so only the mean of many is a prediction. A state's shares are as the DFT code divides it among the atoms, and another division would give other shares.", "zero_of_the_shifts": "The blank only adds HfO₂ to HfO₂, which should shift nothing, yet its vacuum step lies 0.26 ± 0.05 V from that of the stack with no layer, for an unknown cause. So the zero of these shifts is unsure by about that much, and those from the blank were mostly more negative than the measured ones.", "threshold_shift_of_all_cells_V": {"mean": -0.335, "standard_error": 0.097, "cells": 124, "mean_from_the_stack_with_no_layer": -0.058}, "r2SCAN": {"vacuum_step_hafnia_less_silica_eV": -1.839, "slab_gap_eV": 2.084, "highest_filled_state_shares": {"Si": 0.03, "O": 0.94, "Hf": 0.0, "P": 0.03, "W": 0.0}, "lowest_empty_state_shares": {"Si": 0.0, "O": 0.39, "Hf": 0.05, "P": 0.0, "W": 0.56}, "threshold_shift_V": 1.217, "largest_force_left_eV_per_angstrom": 0.175, "dopants": {"P": {"effective_coordination_number": 3.96, "oxygen_bond_angstrom": 1.533, "share_of_its_oxygens_on_Si": 0.38, "share_of_its_oxygens_on_Hf": 0.31}, "W": {"effective_coordination_number": 4.33, "oxygen_bond_angstrom": 1.838, "share_of_its_oxygens_on_Si": 0.0, "share_of_its_oxygens_on_Hf": 0.63}}, "Si_O_Si_bridges": 45, "oxygens_on_one_Si": 7, "O_O_bonds": 0}, "structure_from_the_learned_potentials": {"cell_angstrom": [10.5, 10.5, 31.0], "elements": "Si O O Si Si O O O O Si O O O Si O Si O Si O O O O Si O Si Si Si Si O O Si O O O Si Si Si Si O O O O Si O O O Si O O O O O O O O Si O O O O O O O O O Si O Si O Si O Si O O O Hf O O Hf O Hf Hf Hf O O Hf Hf O Hf O O O Hf O Hf O O O O O Hf Hf O O Hf O Hf O O O O O O Hf Hf O O Hf O O O O O Hf O Hf O O O Hf O Hf O O O Hf Hf O O Hf O O O O O O P W O O O W O O P O O W O O O O O W O O O O O P O P O O", "tags": "011110101110101011011100011100110011010010000101001111111101111000100001212211212121211222211211112122212211112111122122121122222212211212112121111111111111111111111111111111", "positions_angstrom": [[6.169, 8.598, 8.699], [0.952, 0.034, 11.716], [10.122, 3.184, 9.857], [9.972, 10.056, 11.202], [7.818, 6.199, 12.218], [3.147, 6.063, 6.94], [3.736, 5.487, 10.842], [7.966, 6.501, 6.197], [5.484, 8.208, 10.143], [7.984, 8.82, 13.359], [8.349, 7.22, 13.382], [3.481, 0.656, 8.36], [8.144, 4.662, 12.572], [1.668, 5.991, 7.63], [6.603, 9.053, 12.493], [1.436, 3.488, 6.331], [2.374, 2.274, 19.898], [2.128, 0.178, 12.849], [7.749, 8.847, 8.891], [10.419, 2.993, 14.516], [5.157, 1.213, 10.363], [1.94, 7.347, 11.627], [9.06, 3.06, 6.677], [9.16, 4.525, 7.321], [2.323, 1.757, 8.548], [1.065, 3.437, 10.579], [7.044, 3.348, 12.954], [2.236, 6.136, 10.6], [2.502, 4.258, 5.318], [5.231, 5.897, 5.54], [8.842, 7.84, 9.638], [5.973, 1.94, 12.839], [0.892, 1.212, 9.069], [1.892, 6.64, 9.11], [5.633, 7.988, 11.761], [1.28, 2.822, 13.646], [6.396, 6.218, 6.684], [2.708, 7.848, 12.954], [6.425, 4.864, 7.621], [9.197, 1.808, 7.71], [10.112, 6.099, 19.027], [5.918, 7.503, 7.54], [6.14, 3.351, 7.044], [2.119, 2.193, 6.995], [5.834, 2.175, 8.114], [2.396, 2.96, 9.677], [3.899, 4.96, 5.967], [4.23, 8.039, 12.544], [10.445, 3.09, 5.736], [4.702, 3.563, 6.295], [9.919, 0.536, 14.359], [2.138, 9.209, 13.569], [1.152, 5.003, 10.9], [0.987, 2.82, 12.072], [6.21, 6.514, 12.078], [4.699, 1.627, 11.876], [6.042, 4.054, 11.713], [9.219, 0.732, 10.308], [7.493, 2.953, 6.162], [3.765, 2.998, 11.893], [8.366, 6.865, 10.834], [10.052, 8.782, 10.169], [2.132, 4.139, 14.201], [9.209, 6.753, 8.528], [0.376, 6.528, 6.71], [5.028, 0.92, 8.778], [9.069, 9.59, 12.442], [9.854, 1.72, 9.192], [5.696, 10.062, 8.278], [9.309, 6.097, 7.08], [1.32, 4.409, 7.691], [4.503, 4.443, 11.847], [7.309, 10.128, 23.864], [6.835, 3.612, 17.047], [2.055, 2.392, 25.63], [5.559, 3.764, 24.155], [3.193, 7.454, 17.097], [9.042, 8.78, 21.952], [3.811, 6.347, 25.257], [2.081, 8.611, 22.057], [2.059, 3.762, 24.157], [7.407, 7.312, 21.381], [9.058, 9.014, 24.157], [5.768, 3.586, 21.939], [5.562, 5.202, 25.681], [7.395, 2.099, 21.604], [0.212, 7.384, 21.613], [7.307, 7.602, 23.673], [0.311, 6.349, 25.257], [0.306, 7.601, 23.673], [9.059, 7.643, 25.63], [3.766, 4.775, 20.879], [8.894, 9.944, 19.907], [5.56, 10.452, 25.68], [0.874, 2.937, 18.393], [5.536, 6.428, 21.443], [9.017, 3.43, 21.994], [9.167, 0.989, 21.252], [2.056, 7.642, 25.632], [0.392, 8.88, 19.959], [2.058, 9.013, 24.158], [7.31, 6.348, 25.256], [3.804, 7.601, 23.674], [8.604, 2.017, 15.885], [0.309, 1.099, 25.255], [0.309, 10.126, 23.867], [0.427, 2.156, 21.547], [9.134, 6.166, 21.638], [1.589, 0.421, 21.28], [6.701, 3.888, 14.544], [0.305, 2.35, 23.671], [3.738, 5.27, 15.78], [8.084, 10.438, 18.029], [7.575, 8.823, 16.835], [9.05, 4.632, 20.143], [9.059, 10.452, 25.681], [3.802, 2.35, 23.671], [5.708, 4.691, 20.121], [0.31, 4.878, 23.868], [2.06, 10.451, 25.681], [1.981, 3.31, 22.192], [5.556, 2.393, 25.626], [1.64, 6.071, 21.678], [3.48, 6.76, 21.632], [2.062, 5.2, 25.682], [3.809, 1.099, 25.255], [9.056, 2.393, 25.626], [3.809, 4.877, 23.867], [5.556, 7.643, 25.629], [9.059, 3.764, 24.155], [4.785, 2.683, 19.513], [7.31, 1.1, 25.253], [3.808, 10.126, 23.867], [4.292, 10.432, 20.235], [10.065, 1.422, 18.592], [5.558, 9.014, 24.156], [3.724, 2.837, 21.419], [7.304, 2.353, 23.67], [7.434, 3.125, 19.864], [8.214, 2.149, 17.79], [9.06, 5.202, 25.681], [8.593, 7.287, 17.239], [7.31, 4.879, 23.865], [7.716, 8.403, 19.775], [0.339, 3.634, 20.206], [2.473, 10.413, 18.686], [7.126, 4.565, 15.866], [3.756, 1.434, 18.502], [4.28, 5.071, 13.377], [0.853, 4.491, 17.156], [0.467, 6.884, 16.332], [4.669, 6.611, 17.009], [3.623, 0.44, 12.24], [2.699, 2.286, 17.356], [5.536, 10.409, 21.138], [3.179, 7.985, 20.015], [6.267, 5.832, 15.993], [2.122, 9.498, 20.232], [8.624, 5.002, 15.898], [2.512, 6.643, 14.091], [7.366, 5.765, 19.921], [9.257, 3.809, 18.214], [6.879, 0.3, 20.44], [9.966, 5.817, 17.177], [5.062, 0.802, 17.57], [5.392, 1.139, 22.048], [4.834, 5.687, 18.518], [8.327, 2.28, 13.356], [1.989, 1.405, 13.922], [9.293, 1.849, 14.489], [5.691, 9.077, 21.886], [3.153, 5.266, 14.388], [7.756, 9.215, 14.924], [5.73, 8.1, 17.124]]}, "structure_after_r2SCAN": {"cell_angstrom": [10.5, 10.5, 31.0], "elements": "Si O O Si Si O O O O Si O O O Si O Si O Si O O O O Si O Si Si Si Si O O Si O O O Si Si Si Si O O O O Si O O O Si O O O O O O O O Si O O O O O O O O O Si O Si O Si O Si O O O Hf O O Hf O Hf Hf Hf O O Hf Hf O Hf O O O Hf O Hf O O O O O Hf Hf O O Hf O Hf O O O O O O Hf Hf O O Hf O O O O O Hf O Hf O O O Hf O Hf O O O Hf Hf O O Hf O O O O O O P W O O O W O O P O O W O O O O O W O O O O O P O P O O", "tags": "011110101110101011011100011100110011010010000101001111111101111000100001212211212121211222211211112122212211112111122122121122222212211212112121111111111111111111111111111111", "positions_angstrom": [[6.169, 8.598, 8.699], [0.946, 0.022, 11.697], [10.123, 3.212, 9.805], [9.965, 10.069, 11.183], [7.794, 6.282, 12.188], [3.147, 6.063, 6.94], [3.753, 5.526, 10.727], [7.966, 6.501, 6.197], [5.424, 8.197, 10.108], [7.902, 8.913, 13.288], [8.275, 7.316, 13.366], [3.481, 0.656, 8.36], [8.113, 4.739, 12.476], [1.668, 5.991, 7.63], [6.572, 9.123, 12.346], [1.436, 3.488, 6.331], [1.696, 2.556, 19.38], [2.099, 0.174, 12.839], [7.749, 8.847, 8.891], [10.327, 3.068, 14.431], [5.142, 1.191, 10.364], [1.965, 7.432, 11.508], [9.06, 3.06, 6.677], [9.16, 4.525, 7.321], [2.323, 1.757, 8.548], [1.058, 3.444, 10.543], [6.978, 3.453, 12.805], [2.242, 6.149, 10.575], [2.502, 4.258, 5.318], [5.231, 5.897, 5.54], [8.855, 7.865, 9.612], [5.918, 2.034, 12.793], [0.892, 1.212, 9.069], [1.892, 6.64, 9.11], [5.586, 8.011, 11.718], [1.174, 2.781, 13.567], [6.396, 6.218, 6.684], [2.667, 7.868, 12.882], [6.425, 4.864, 7.621], [9.197, 1.808, 7.71], [9.604, 6.534, 18.908], [5.918, 7.503, 7.54], [6.14, 3.351, 7.044], [2.119, 2.193, 6.995], [5.834, 2.175, 8.114], [2.389, 2.984, 9.643], [3.899, 4.96, 5.967], [4.219, 8.049, 12.577], [10.445, 3.09, 5.736], [4.702, 3.563, 6.295], [9.67, 0.651, 14.473], [2.117, 9.207, 13.553], [1.206, 4.992, 10.959], [0.921, 2.739, 11.994], [6.182, 6.554, 12.06], [4.661, 1.654, 11.846], [6.02, 4.093, 11.526], [9.212, 0.754, 10.315], [7.493, 2.953, 6.162], [3.732, 3.022, 11.798], [8.359, 6.938, 10.824], [10.061, 8.808, 10.144], [2.059, 4.083, 14.035], [9.209, 6.753, 8.528], [0.376, 6.528, 6.71], [5.028, 0.92, 8.778], [9.064, 9.651, 12.444], [9.854, 1.72, 9.192], [5.696, 10.062, 8.278], [9.309, 6.097, 7.08], [1.32, 4.409, 7.691], [4.48, 4.457, 11.711], [6.58, 10.381, 23.312], [6.39, 4.025, 16.752], [1.326, 2.646, 25.077], [4.83, 4.017, 23.602], [2.84, 7.716, 16.26], [8.372, 9.028, 21.382], [3.082, 6.6, 24.705], [1.385, 8.881, 21.473], [1.33, 4.016, 23.604], [6.705, 7.616, 20.808], [8.329, 9.267, 23.605], [5.064, 3.852, 21.412], [4.833, 5.455, 25.128], [6.643, 2.354, 21.107], [-0.479, 7.552, 20.941], [6.579, 7.855, 23.12], [-0.418, 6.602, 24.705], [-0.423, 7.854, 23.12], [8.33, 7.897, 25.078], [3.072, 5.044, 20.355], [8.282, 10.301, 19.606], [4.832, 10.705, 25.127], [0.283, 3.331, 18.027], [4.852, 6.7, 20.926], [8.296, 3.696, 21.455], [8.37, 1.21, 21.067], [1.327, 7.895, 25.08], [-0.328, 9.201, 19.358], [1.329, 9.266, 23.606], [6.582, 6.602, 24.704], [3.075, 7.854, 23.121], [8.379, 2.381, 15.756], [-0.42, 1.353, 24.702], [-0.42, 10.38, 23.314], [-0.318, 2.413, 20.943], [8.392, 6.438, 21.245], [0.892, 0.683, 20.748], [6.499, 4.115, 14.301], [-0.424, 2.604, 23.118], [3.554, 5.256, 15.615], [7.582, 10.866, 17.678], [7.112, 9.126, 16.687], [8.408, 4.936, 19.768], [8.33, 10.705, 25.128], [3.074, 2.604, 23.119], [5.028, 4.979, 19.626], [-0.418, 5.131, 23.315], [1.331, 10.704, 25.129], [1.269, 3.486, 21.661], [4.827, 2.647, 25.073], [0.98, 6.33, 21.29], [2.778, 7.046, 21.073], [1.333, 5.454, 25.13], [3.08, 1.353, 24.703], [8.327, 2.647, 25.074], [3.08, 5.13, 23.314], [4.828, 7.896, 25.076], [8.33, 4.018, 23.602], [4.104, 2.95, 18.979], [6.581, 1.353, 24.701], [3.079, 10.38, 23.315], [3.619, 10.697, 19.632], [9.407, 1.816, 18.76], [4.83, 9.268, 23.604], [3.016, 3.11, 20.896], [6.576, 2.606, 23.118], [6.778, 3.406, 19.372], [7.633, 2.509, 17.557], [8.331, 5.455, 25.128], [8.078, 7.528, 17.079], [6.581, 5.132, 23.312], [7.056, 8.764, 19.212], [-0.227, 4.093, 19.825], [1.774, 10.712, 18.132], [6.797, 4.926, 15.564], [3.074, 1.714, 17.95], [4.202, 5.084, 13.233], [0.45, 5.035, 17.058], [-0.021, 7.398, 16.13], [4.293, 6.9, 16.568], [3.596, 0.484, 12.274], [1.991, 2.603, 16.852], [4.818, 10.689, 20.578], [2.406, 8.237, 19.422], [5.935, 6.21, 15.571], [1.391, 9.784, 19.668], [8.288, 5.364, 15.64], [2.349, 6.575, 13.882], [6.714, 6.047, 19.421], [8.77, 4.149, 17.855], [6.169, 0.603, 19.924], [9.52, 6.292, 16.96], [4.351, 1.121, 16.97], [4.634, 1.393, 21.514], [4.166, 6.124, 18.157], [8.248, 2.397, 13.241], [1.85, 1.369, 13.925], [9.13, 2.006, 14.44], [4.974, 9.349, 21.312], [3.036, 5.232, 14.199], [7.519, 9.374, 14.801], [5.273, 8.43, 16.798]]}, "run_times": ["melt and quench of 2 cells with the learned potential PET-MAD, 64 runs (174 atoms): 2,220 to 6,675 s each on 4 vCPUs (AMD EPYC, Intel Xeon).", "r²SCAN relaxation, 128 runs (174 atoms): 137 to 687 s each on 16 vCPUs (AMD EPYC, Intel Xeon).", "HSE06 single point, 4 runs (174 atoms): 412 to 804 s each on 16 vCPUs (AMD EPYC, Intel Xeon)."]}